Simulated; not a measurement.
{"formula": "Fe2Te4O11", "space_group": "P2_1/c", "property": "a calculation that gave no result", "of": {"calculation": "magnetocrystalline anisotropy", "settings": {"functional": "r2SCAN", "self-consistent": false}}, "method": {"name": "magnetocrystalline anisotropy, for the crystal as relaxed in r²SCAN+U (U = 2.5 eV on Fe)", "program": "dft"}, "notes": ["The remaining notes are on the crystal's structure and ground state.", "In our tests on oxides, the gap in r²SCAN with a U missed measured ones by 0.5 eV on average, and was about as often too wide as too narrow.", "r²SCAN+U can choose the wrong magnetic order, or give one to a crystal that really has none."], "structure": {"cell": {"a": 11.861, "b": 6.981, "c": 14.198, "beta": 123.17}, "sites": [["Fe", "4e", 0.1143, 0.2462, 0.3714], ["Fe", "4e", 0.285, 0.5451, 0.5986], ["Te", "4e", 0.0025, 0.2409, 0.523], ["Te", "4e", 0.2284, 0.7005, 0.3364], ["Te", "4e", 0.3753, 0.2048, 0.3653], ["Te", "4e", 0.3991, 0.1018, 0.6469], ["O", "4e", 0.0451, 0.7437, 0.2721], ["O", "4e", 0.0701, 0.0625, 0.4607], ["O", "4e", 0.0947, 0.0804, 0.9734], ["O", "4e", 0.164, 0.7231, 0.6134], ["O", "4e", 0.2063, 0.0756, 0.8228], ["O", "4e", 0.2431, 0.0653, 0.3722], ["O", "4e", 0.278, 0.7094, 0.4853], ["O", "4e", 0.2933, 0.1791, 0.2071], ["O", "4e", 0.3653, 0.1732, 0.0632], ["O", "4e", 0.4553, 0.6767, 0.7096], ["O", "4e", 0.4744, 0.5374, 0.8951]], "relaxed_in": "r²SCAN+U (U = 2.5 eV on Fe)", "starting_structure": "a measured one from the Crystallography Open Database"}, "ground_state": {"method": "r²SCAN+U", "program": "dft", "energy_above_hull_meV_per_atom": 0, "magnetic_order": "antiferromagnetic"}, "notes_on_the_results": {"notes": ["The anisotropy is not settled, since the spins' response to spin–orbit coupling comes out unstable. An unstable response may be the method's fault, or the calculated collinear order may be no minimum."]}, "run_times": {"this_calculation": ["r²SCAN single point with force-theorem magnetic anisotropy, stopped by an error, 2 runs (136 atoms, 6 k-points, spin-polarised): 19 to 24 min each on 16 vCPUs.", "r²SCAN single point with force-theorem magnetic anisotropy, stopped by an error (136 atoms, 6 k-points, spin-polarised): 18 min on 32 vCPUs (AMD EPYC).", "Together these used 21 vCPU-hours."]}}